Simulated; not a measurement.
{"subject": "Diffusion of Sn in place of Ti, with one Ti vacancy, along the (011) twin boundary of TiSi2 (C54)", "series": ["Vacancies, alone or with a guest, diffusing along the (011) twin boundary of TiSi2 (C54), in which the moving element changes", "Diffusion of Sn in place of Ti, with one Ti vacancy, along grain boundaries of TiSi2 (C54), in which the boundary changes"], "method": "Plane-wave PAW r²SCAN, at a cutoff of 360 eV, with no spin–orbit coupling, zero-point energy, tunnelling or entropy. The periodic cell has 192 sites and one defect, 11.2 Å from its images. Its size is fixed, as are the atoms at its second boundary, 12.0 Å away. The perfect crystal's cell has 96 sites, and meshes that are about as dense. A learned potential proposed the defect's forms and the hops between them, some of several atoms at once, within about 4.5 Å of the boundary. An optimiser of ours then relaxed on r²SCAN's forces the forms that might be lowest, and the forms and saddles of the lowest routes, aiming at 0.03 eV/Å, on 4 k-points and with a Gaussian smearing of 0.25 eV. Those runs had no spin. It passed by those of the host's hops that the potential, corrected by the case's DFT results, put about 0.3 eV or more under their route's top. Hops in which atoms pass from site to site in a ring round the cell, or that take an antisite about half its width from the rest of the defect, were left out. Each relaxed hop was traced from end to end, in steps that move no atom by more than about 1 Å, so a short one may have no points but its ends and its top. No frequencies were calculated. Each energy is a single point on 22 k-points, with a search for lower electronic states, extrapolated from a smearing of 0.15 eV. There the program solves a few k-points and interpolates to the rest, and the search's trials take a coarser mesh. The other methods are such single points on r²SCAN's deciding structures, on 22 k-points, scaled to their own volume of TiSi2: PBEsol (330 eV, lengths × 0.996) and RPBE (330 eV, lengths × 1.0114). Lengths, charges and moments are r²SCAN's. A route is a chain of hops that carries Sn on without end, at least partly along the named direction, and its migration barrier is its highest point over that defect's lowest form. A guest and its vacancy or extra atom travel together, within about half the cell's width, so routes on which they part are left out. Of the host's atoms only Ti was sent from site to site, so forms and routes with antisites weren't sought, though any that turned up count. They could raise or lower the barrier. Each migration barrier counts from the lowest state in its own cell, so where the boundary binds the mover it can have a higher one than the crystal and still carry more.", "known_errors": "In random cases without a gap, a second search, twice as hard and on another potential, changed the easiest direction's value by 0.03 eV on average (2% of the mean value), and by over 0.1 eV in 4 of 32, and the other direction's by 0.02 eV on average (1% of the mean value), and by over 0.1 eV in 3 of 32. In tests, mostly of metals' grain boundaries, a new search in a cell of about twice the area changed the easiest direction's value by 0.15 eV on average (8% of the mean value), and by over 0.1 eV in 7 of 12, and the other direction's by 0.13 eV on average (6% of the mean value), and by over 0.1 eV in 3 of 11. One ordered boundary or interface at 0 K isn't a real one, which is more disordered and has many routes. ", "lab_check": "Too few measurements could be compared to pass or fail our migration barriers in conducting compounds. The mean error of r²SCAN was 1.56 eV for 3 loosely measured activation energies of guests in films of TiN (205% of their size, with all of ours too high). Such measurements disagree widely, and a film may have open gaps between its grains.", "clean_boundary": {"method": "r²SCAN", "crystal": "C54", "disorientation_deg": 88.03, "energy_J_m2": 0.273, "excess_volume_A": 0.12, "work_of_separation_J_m2": 3.71, "roomiest_hole_radius_A": 2.19, "roomiest_hole_radius_in_the_bulk_A": 1.74, "repeat_in_coincidence_cells": 1, "found_by": "A search of 1,394 trials on interatomic potentials, ranked by the learned PET-MAD, varied the grains' slide, the boundary's number of atoms and its repeat, at the crystal's composition. r²SCAN relaxed the lowest candidates, and this is the lowest of those that ended soundly, or the simplest that ties with it."}, "doubts": ["Some of these results are doubtful; see the notes after them."], "in_the_perfect_crystal": [{"defect": "Sn in place of Ti, with one Ti vacancy", "searched": {"PET-MAD": {"starts": 30, "forms": 19, "paths": 124}, "r²SCAN": {"forms": 2, "paths": 2, "further_tops_looked_at": 4}}, "forms": [{"form": "A", "Sn": {"neighbours_A": {"Si": [2.71, 2.74, 2.77, 2.81, 2.93, 2.97, 3.0, 3.01, 3.01, 3.04], "Ti": [3.13, 3.15, 3.15, 3.28]}, "next_atom_beyond_those_A": 4.16, "Voronoi_volume_A3": 17.2, "from_the_nearest_Ti_site_A": 0.09, "Bader_charge_e": 0.2}, "emptiest_Ti_site_before_it_was_emptied": {"neighbours_A": {"Si": [2.55, 2.55, 2.55, 2.55, 2.74, 2.74, 2.74, 2.74, 2.78, 2.78], "Ti": [3.19, 3.19, 3.19, 3.19]}, "next_atom_beyond_those_A": 4.18, "Voronoi_volume_A3": 14.0}, "nearest_atom_to_that_site_now_A": 2.26, "Sn_to_that_A": 4.56, "over_the_lowest_form_eV": {"r²SCAN": 0.0}}, {"form": "B", "Sn": {"neighbours_A": {"Si": [2.73, 2.73, 2.74, 2.74, 2.98, 2.99, 3.03, 3.04, 3.04, 3.04], "Ti": [3.15, 3.15, 3.15, 3.15]}, "next_atom_beyond_those_A": 4.17, "Voronoi_volume_A3": 17.2, "from_the_nearest_Ti_site_A": 0.0, "Bader_charge_e": 0.18}, "emptiest_Ti_site_before_it_was_emptied": {"neighbours_A": {"Si": [2.55, 2.55, 2.55, 2.55, 2.74, 2.74, 2.74, 2.74, 2.78, 2.78], "Ti": [3.19, 3.19, 3.19, 3.19]}, "next_atom_beyond_those_A": 4.18, "Voronoi_volume_A3": 14.0}, "nearest_atom_to_that_site_now_A": 2.44, "Sn_to_that_A": 4.78, "over_the_lowest_form_eV": {"r²SCAN": 0.41}}], "main_hops": [{"hop": 1, "between_forms": ["A", "A"], "atoms_that_move_A": [["Sn", 4.48], ["Si", 0.81], ["Si", 0.81]], "Sn_at_the_top": {"neighbours_A": {"Si": [2.62, 2.62, 2.79, 2.8, 2.85, 2.86]}, "next_atom_beyond_those_A": 3.4, "Voronoi_volume_A3": 21.0, "Bader_charge_e": 0.33}, "top_over_its_two_ends_eV": {"r²SCAN": [2.39, 2.39]}, "top_over_the_lowest_form_eV": {"r²SCAN": 2.39}}, {"hop": 2, "between_forms": ["B", "A"], "atoms_that_move_A": [["Ti", 3.29]], "Ti_at_the_top": {"neighbours_A": {"Si": [2.35, 2.42, 2.43, 2.53]}, "next_atom_beyond_those_A": 2.86, "Voronoi_volume_A3": 17.1, "Bader_charge_e": 1.21}, "top_over_its_two_ends_eV": {"r²SCAN": [3.74, 4.16]}, "top_over_the_lowest_form_eV": {"r²SCAN": 4.16}}], "lowest_route_in_any_direction": {"hops_in_a_repeat": 6, "repeat_A": 5.92, "highest_hop": 2, "migration_barrier_eV": {"r²SCAN": 4.16, "PBEsol": 4.16, "RPBE": 3.87}}}], "at_the_boundary": [{"defect": "Sn in place of Ti, with one Ti vacancy", "searched": {"PET-MAD": {"starts": 59, "forms": 59, "paths": 346}, "r²SCAN": {"forms": 12, "paths": 11, "further_tops_looked_at": 6}}, "forms": [{"form": "A", "Sn": {"height_A": 0.0, "neighbours_A": {"Si": [2.79, 2.79, 2.87, 2.87, 2.91, 2.91, 2.95, 2.95, 2.99, 2.99], "Ti": [2.95, 3.21, 3.21]}, "next_atom_beyond_those_A": 3.93, "Voronoi_volume_A3": 18.2, "from_the_nearest_Ti_site_A": 0.37, "Bader_charge_e": 0.28}, "emptiest_Ti_site_before_it_was_emptied": {"height_A": 0.0, "neighbours_A": {"Si": [2.58, 2.58, 2.59, 2.59, 2.75, 2.75, 2.79, 2.79, 2.84, 2.84], "Ti": [3.22, 3.22, 3.24, 3.24]}, "next_atom_beyond_those_A": 4.2, "Voronoi_volume_A3": 15.1}, "nearest_atom_to_that_site_now_A": 2.51, "Sn_to_that_A": 3.59, "over_the_lowest_form_eV": {"r²SCAN": 0.0}}, {"form": "B", "Sn": {"height_A": 0.0, "neighbours_A": {"Si": [2.76, 2.76, 2.82, 2.82, 2.93, 2.93, 2.95, 2.95, 3.09, 3.09], "Ti": [2.91, 3.16, 3.16]}, "next_atom_beyond_those_A": 3.77, "Voronoi_volume_A3": 17.9, "from_the_nearest_Ti_site_A": 0.51, "Bader_charge_e": 0.28}, "emptiest_Ti_site_before_it_was_emptied": {"height_A": 0.0, "neighbours_A": {"Si": [2.58, 2.58, 2.59, 2.59, 2.75, 2.75, 2.79, 2.79, 2.84, 2.84], "Ti": [3.22, 3.22, 3.24, 3.24]}, "next_atom_beyond_those_A": 4.2, "Voronoi_volume_A3": 15.1}, "nearest_atom_to_that_site_now_A": 2.34, "Sn_to_that_A": 4.12, "over_the_lowest_form_eV": {"r²SCAN": 0.09}}, {"form": "C", "Sn": {"height_A": 0.0, "neighbours_A": {"Si": [2.78, 2.78, 2.88, 2.88, 2.94, 2.94, 2.95, 2.96, 3.04, 3.04], "Ti": [2.99, 3.17, 3.17]}, "next_atom_beyond_those_A": 3.63, "Voronoi_volume_A3": 18.2, "from_the_nearest_Ti_site_A": 0.39, "Bader_charge_e": 0.27}, "emptiest_Ti_site_before_it_was_emptied": {"height_A": 0.0, "neighbours_A": {"Si": [2.58, 2.58, 2.59, 2.59, 2.75, 2.75, 2.79, 2.79, 2.84, 2.84], "Ti": [3.22, 3.22, 3.24, 3.24]}, "next_atom_beyond_those_A": 4.2, "Voronoi_volume_A3": 15.1}, "nearest_atom_to_that_site_now_A": 2.5, "Sn_to_that_A": 4.69, "over_the_lowest_form_eV": {"r²SCAN": 0.25}}, {"form": "D", "Sn": {"height_A": 0.0, "neighbours_A": {"Si": [2.77, 2.78, 2.84, 2.86, 2.86, 2.91, 2.94, 2.96, 2.97, 3.12], "Ti": [2.91, 3.22, 3.22]}, "next_atom_beyond_those_A": 3.63, "Voronoi_volume_A3": 17.9, "from_the_nearest_Ti_site_A": 0.4, "Bader_charge_e": 0.29}, "emptiest_Ti_site_before_it_was_emptied": {"height_A": 3.03, "neighbours_A": {"Si": [2.48, 2.54, 2.54, 2.57, 2.66, 2.72, 2.76, 2.76, 2.77, 2.79], "Ti": [3.18, 3.2, 3.2, 3.24]}, "next_atom_beyond_those_A": 4.16, "Voronoi_volume_A3": 13.9}, "nearest_atom_to_that_site_now_A": 2.16, "Sn_to_that_A": 4.83, "over_the_lowest_form_eV": {"r²SCAN": 0.3}}, {"form": "E", "Sn": {"height_A": 0.0, "neighbours_A": {"Si": [2.78, 2.78, 2.86, 2.86, 2.86, 2.86, 2.97, 2.97, 3.05, 3.05], "Ti": [2.91, 3.23, 3.23]}, "next_atom_beyond_those_A": 3.64, "Voronoi_volume_A3": 17.9, "from_the_nearest_Ti_site_A": 0.41, "Bader_charge_e": 0.28}, "emptiest_Ti_site_before_it_was_emptied": {"height_A": 0.0, "neighbours_A": {"Si": [2.58, 2.58, 2.59, 2.59, 2.75, 2.75, 2.79, 2.79, 2.84, 2.84], "Ti": [3.22, 3.22, 3.24, 3.24]}, "next_atom_beyond_those_A": 4.2, "Voronoi_volume_A3": 15.1}, "nearest_atom_to_that_site_now_A": 2.49, "Sn_to_that_A": 4.81, "over_the_lowest_form_eV": {"r²SCAN": 0.31}}, {"form": "F", "Sn": {"height_A": 0.0, "neighbours_A": {"Si": [2.79, 2.79, 2.86, 2.86, 2.88, 2.88, 2.94, 2.94, 3.04, 3.04], "Ti": [2.95, 3.22, 3.22, 3.52]}, "next_atom_beyond_those_A": 3.93, "Voronoi_volume_A3": 17.9, "from_the_nearest_Ti_site_A": 0.36, "Bader_charge_e": 0.26}, "emptiest_Ti_site_before_it_was_emptied": {"height_A": 0.0, "neighbours_A": {"Si": [2.58, 2.58, 2.59, 2.59, 2.75, 2.75, 2.79, 2.79, 2.84, 2.84], "Ti": [3.22, 3.22, 3.24, 3.24]}, "next_atom_beyond_those_A": 4.2, "Voronoi_volume_A3": 15.1}, "nearest_atom_to_that_site_now_A": 2.49, "Sn_to_that_A": 4.84, "over_the_lowest_form_eV": {"r²SCAN": 0.33}}, {"form": "G", "Sn": {"height_A": 0.07, "neighbours_A": {"Si": [2.77, 2.85, 2.87, 2.9, 2.9, 2.91, 2.96, 2.97, 2.99, 3.0], "Ti": [2.97, 3.15, 3.28, 3.51]}, "next_atom_beyond_those_A": 3.95, "Voronoi_volume_A3": 18.2, "from_the_nearest_Ti_site_A": 0.33, "Bader_charge_e": 0.25}, "emptiest_Ti_site_before_it_was_emptied": {"height_A": 3.03, "neighbours_A": {"Si": [2.48, 2.54, 2.54, 2.57, 2.66, 2.72, 2.76, 2.76, 2.77, 2.79], "Ti": [3.18, 3.2, 3.2, 3.24]}, "next_atom_beyond_those_A": 4.16, "Voronoi_volume_A3": 13.9}, "nearest_atom_to_that_site_now_A": 2.3, "Sn_to_that_A": 5.14, "over_the_lowest_form_eV": {"r²SCAN": 0.47}}], "main_hops": [{"hop": 1, "between_forms": ["B", "E"], "atoms_that_move_A": [["Sn", 4.33]], "Sn_at_the_top": {"height_A": 0.41, "neighbours_A": {"Si": [2.45, 2.52, 2.58, 2.73, 2.84, 3.0], "Ti": [2.77, 3.01]}, "next_atom_beyond_those_A": 3.28, "Voronoi_volume_A3": 19.0, "Bader_charge_e": 0.02}, "top_over_its_two_ends_eV": {"r²SCAN": [2.33, 2.11]}, "top_over_the_lowest_form_eV": {"r²SCAN": 2.42}}, {"hop": 2, "between_forms": ["C", "E"], "atoms_that_move_A": [["Ti", 3.27]], "Ti_at_the_top": {"height_A": 0.0, "neighbours_A": {"Si": [2.44, 2.44, 2.58, 2.58, 2.68, 2.68, 3.11, 3.11]}, "next_atom_beyond_those_A": 3.65, "Voronoi_volume_A3": 18.8, "Bader_charge_e": 1.26}, "top_over_its_two_ends_eV": {"r²SCAN": [2.74, 2.67]}, "top_over_the_lowest_form_eV": {"r²SCAN": 2.98}}, {"hop": 3, "between_forms": ["C", "F"], "atoms_that_move_A": [["Sn", 4.73]], "Sn_at_the_top": {"height_A": 0.01, "neighbours_A": {"Si": [2.46, 2.46, 2.5, 2.5, 2.81, 2.82], "Ti": [2.86, 3.06, 3.08]}, "next_atom_beyond_those_A": 3.78, "Voronoi_volume_A3": 17.8, "Bader_charge_e": -0.05}, "top_over_its_two_ends_eV": {"r²SCAN": [2.97, 2.89]}, "top_over_the_lowest_form_eV": {"r²SCAN": 3.22}}, {"hop": 4, "between_forms": ["G", "D"], "atoms_that_move_A": [["Ti", 3.28]], "Ti_at_the_top": {"height_A": 3.2, "neighbours_A": {"Si": [2.37, 2.38, 2.56, 2.59, 2.66, 2.74, 2.81]}, "next_atom_beyond_those_A": 3.5, "Voronoi_volume_A3": 17.1, "Bader_charge_e": 1.21}, "top_over_its_two_ends_eV": {"r²SCAN": [3.41, 3.58]}, "top_over_the_lowest_form_eV": {"r²SCAN": 3.89}}], "lowest_route_along_[100]": {"hops_in_a_repeat": 11, "repeat_A": {"[100]": 4.78, "[01-1]": 0.0}, "highest_hop": 4, "migration_barrier_eV": {"r²SCAN": 3.89, "PBEsol": 3.87, "RPBE": 3.55}}, "lowest_route_along_[01-1]": {"hops_in_a_repeat": 6, "repeat_A": {"[100]": 0.0, "[01-1]": 5.92}, "highest_hop": 2, "migration_barrier_eV": {"r²SCAN": 2.98, "PBEsol": 3.0, "RPBE": 2.76}}}], "result": {"in the perfect crystal": {"migration_barrier_eV": {"r²SCAN": 4.16, "PBEsol": 4.16, "RPBE": 3.87}}, "along [100]": {"migration_barrier_eV": {"r²SCAN": 3.89, "PBEsol": 3.87, "RPBE": 3.55}}, "along [01-1]": {"migration_barrier_eV": {"r²SCAN": 2.98, "PBEsol": 3.0, "RPBE": 2.76}}, "segregation_energy_eV_negative_if_bound": {"r²SCAN": -1.29, "PBEsol": -1.25, "RPBE": -1.17}, "easiest_top_over_the_lowest_state_in_the_perfect_crystal_eV": {"r²SCAN": 1.7, "PBEsol": 1.75, "RPBE": 1.59}, "easiest_direction_less_the_perfect_crystal_eV": {"r²SCAN": -1.17, "PBEsol": -1.16, "RPBE": -1.11}, "agreement": "The methods agree on the sign. In r²SCAN, PBEsol and RPBE the migration barrier is lower along the boundary. They span 0.06 eV, or 5% of the largest.", "with_the_segregation_energy_counted": {"about": "That difference plus the segregation energy is the change in the activation energy of the flux that this defect carries, while it's dilute and in equilibrium with the perfect crystal. A strongly bound one soon fills its sites, and then gains less. Another defect may carry more.", "easiest_direction_less_the_perfect_crystal_eV": {"r²SCAN": -2.46, "PBEsol": -2.42, "RPBE": -2.28}, "agreement": "The methods agree on the sign. In r²SCAN, PBEsol and RPBE that flux has a lower activation energy along the boundary. They span 0.18 eV, or 7% of the largest."}, "log10_rates": {"about": "The common logarithm of (kT/h) exp(−E/kT), per second, with that migration barrier as E. The prefactor is assumed, and entropies and correlation are left out, so it may be off by a few powers of ten. It's for a defect that is already there.", "at_100_C": {"easiest direction": {"r²SCAN": -27.4, "PBEsol": -27.6, "RPBE": -24.4, "spread": 3.2}, "perfect crystal": {"r²SCAN": -43.3, "PBEsol": -43.3, "RPBE": -39.4, "spread": 3.9}}, "at_400_C": {"easiest direction": {"r²SCAN": -9.2, "PBEsol": -9.3, "RPBE": -7.5, "spread": 1.8}, "perfect crystal": {"r²SCAN": -18.0, "PBEsol": -18.0, "RPBE": -15.8, "spread": 2.2}}}}, "structures": {"of": "Sn in place of Ti, with one Ti vacancy, at the boundary, relaxed in r²SCAN", "cell_A": [[9.5577, 5.9227, 0.0], [-9.5577, 5.9227, 0.0], [0.0, 0.0, 23.9105]], "boundary_at_z_A": 11.96, "symbols": "Si Si Si Si Si Si Si Si Si Si Si Si Si Si Si Si Si Si Si Si Si Si Si Si Si Si Si Si Si Si Si Si Ti Ti Ti Ti Ti Ti Ti Ti Si Si Si Si Si Si Si Si Si Si Si Si Si Si Si Si Si Si Si Si Si Si Si Si Si Si Si Si Si Si Si Si Si Si Si Si Si Si Si Si Si Si Si Si Si Si Si Si Si Si Si Si Si Si Si Si Si Si Si Si Si Si Si Si Si Si Si Si Si Si Si Si Si Si Si Si Si Si Si Si Si Si Si Si Si Si Si Si Si Si Si Si Si Si Si Si Ti Ti Ti Ti Ti Ti Ti Ti Ti Ti Ti Ti Ti Ti Ti Ti Ti Ti Ti Ti Ti Ti Ti Ti Ti Ti Ti Ti Ti Ti Ti Ti Ti Ti Ti Ti Ti Ti Ti Ti Ti Ti Ti Ti Ti Ti Ti Ti Ti Ti Ti Ti Ti Ti Sn", "lowest_form_A": [[-1.78, 11.53, 1.15], [-3.0, 8.57, 1.15], [-0.6, 9.53, 1.99], [-4.18, 6.57, 1.99], [-0.6, 9.53, 21.92], [-4.18, 6.57, 21.92], [-3.0, 8.57, 22.76], [-1.78, 11.53, 22.76], [3.0, 5.61, 1.15], [1.78, 2.65, 1.15], [4.18, 3.61, 1.99], [0.6, 0.65, 1.99], [4.18, 3.61, 21.92], [0.6, 0.65, 21.92], [1.78, 2.65, 22.76], [3.0, 5.61, 22.76], [3.0, 11.53, 1.15], [1.78, 8.57, 1.15], [4.18, 9.53, 1.99], [0.6, 6.57, 1.99], [4.18, 9.53, 21.92], [0.6, 6.57, 21.92], [1.78, 8.57, 22.76], [3.0, 11.53, 22.76], [7.78, 11.53, 1.15], [6.56, 8.57, 1.15], [8.95, 9.53, 1.99], [5.38, 6.57, 1.99], [8.95, 9.53, 21.92], [5.38, 6.57, 21.92], [6.56, 8.57, 22.76], [7.78, 11.53, 22.76], [-4.14, 10.6, 0.0], [-0.64, 7.63, 0.0], [0.64, 4.67, 0.0], [4.14, 1.71, 0.0], [0.64, 10.6, 0.0], [4.14, 7.63, 0.0], [5.42, 10.6, 0.0], [8.92, 7.63, 0.0], [-4.19, 8.43, 3.98], [-0.59, 11.39, 3.97], [-1.79, 9.44, 5.02], [-2.99, 6.48, 5.02], [-1.8, 11.3, 6.92], [-2.98, 8.3, 6.94], [-4.2, 6.36, 7.98], [-0.61, 9.37, 7.96], [-4.19, 8.26, 9.97], [-0.51, 11.2, 9.93], [-1.73, 9.32, 10.81], [-3.22, 6.18, 10.74], [-3.22, 6.18, 13.18], [-1.72, 9.32, 13.11], [-4.19, 8.26, 13.94], [-0.51, 11.21, 13.99], [-0.61, 9.36, 15.95], [-4.2, 6.36, 15.93], [-2.99, 8.3, 16.97], [-1.8, 11.3, 17.0], [-2.99, 6.48, 18.89], [-1.79, 9.44, 18.89], [-0.59, 11.38, 19.94], [-4.19, 8.43, 19.93], [0.59, 2.5, 3.97], [4.19, 5.46, 3.98], [2.99, 3.51, 5.01], [1.79, 0.56, 5.01], [2.99, 5.35, 6.91], [1.79, 2.39, 6.91], [0.59, 0.46, 7.94], [4.18, 3.4, 7.96], [0.6, 2.28, 9.94], [4.2, 5.24, 9.93], [2.96, 3.25, 10.8], [1.67, 0.26, 10.8], [1.67, 0.26, 13.11], [2.96, 3.25, 13.11], [0.6, 2.28, 13.97], [4.2, 5.24, 13.98], [4.18, 3.4, 15.95], [0.58, 0.46, 15.97], [1.79, 2.39, 17.0], [2.99, 5.35, 17.0], [1.79, 0.56, 18.9], [2.99, 3.51, 18.9], [4.19, 5.46, 19.93], [0.59, 2.5, 19.94], [0.59, 8.43, 3.98], [4.19, 11.39, 3.97], [2.99, 9.44, 5.01], [1.78, 6.48, 5.01], [2.99, 11.28, 6.91], [1.78, 8.32, 6.91], [0.59, 6.37, 7.98], [4.18, 9.33, 7.97], [0.62, 8.19, 9.76], [4.11, 11.17, 9.96], [2.99, 9.18, 10.79], [1.96, 6.08, 10.8], [1.96, 6.08, 13.12], [2.99, 9.18, 13.12], [0.61, 8.18, 14.16], [4.11, 11.17, 13.95], [4.18, 9.33, 15.94], [0.59, 6.37, 15.94], [1.78, 8.32, 17.0], [2.99, 11.28, 17.0], [1.78, 6.48, 18.9], [2.99, 9.44, 18.9], [4.19, 11.39, 19.94], [0.59, 8.43, 19.93], [5.36, 8.43, 3.98], [8.96, 11.39, 3.97], [7.76, 9.44, 5.01], [6.56, 6.48, 5.01], [7.77, 11.28, 6.92], [6.56, 8.32, 6.91], [5.36, 6.38, 7.97], [8.96, 9.3, 7.92], [5.36, 8.22, 9.95], [8.96, 11.0, 9.77], [7.72, 9.14, 10.81], [6.58, 6.21, 10.8], [6.58, 6.21, 13.11], [7.73, 9.14, 13.1], [5.36, 8.22, 13.96], [8.95, 11.0, 14.14], [8.96, 9.29, 15.99], [5.36, 6.38, 15.94], [6.56, 8.32, 17.0], [7.77, 11.28, 16.99], [6.56, 6.48, 18.9], [7.76, 9.44, 18.9], [8.96, 11.39, 19.94], [5.36, 8.43, 19.93], [-1.78, 7.5, 3.02], [-3.0, 10.46, 3.03], [-0.6, 7.39, 5.97], [-4.18, 10.36, 5.98], [-3.0, 10.27, 8.92], [-1.77, 7.29, 8.97], [-4.15, 10.11, 11.96], [-3.0, 10.27, 14.99], [-1.77, 7.29, 14.94], [-4.18, 10.36, 17.93], [-0.6, 7.39, 17.94], [-1.78, 7.5, 20.88], [-3.0, 10.46, 20.89], [3.0, 1.57, 3.02], [1.78, 4.53, 3.03], [4.19, 1.48, 5.98], [0.6, 4.43, 5.95], [1.78, 4.32, 8.9], [2.97, 1.38, 8.93], [4.12, 1.23, 11.96], [0.6, 4.16, 11.96], [1.78, 4.32, 15.01], [2.97, 1.38, 14.98], [0.6, 4.43, 17.96], [4.19, 1.47, 17.93], [3.0, 1.58, 20.89], [1.78, 4.53, 20.89], [3.0, 7.5, 3.03], [1.78, 10.46, 3.02], [4.17, 7.4, 5.97], [0.6, 10.37, 5.97], [1.78, 10.26, 8.88], [2.98, 7.29, 8.93], [4.13, 7.17, 11.96], [1.78, 10.26, 15.03], [2.98, 7.3, 14.98], [0.6, 10.37, 17.94], [4.17, 7.4, 17.94], [3.0, 7.5, 20.88], [1.78, 10.46, 20.89], [7.78, 7.5, 3.03], [6.56, 10.46, 3.02], [8.96, 7.4, 5.95], [5.37, 10.36, 5.98], [6.56, 10.25, 8.91], [7.76, 7.29, 8.91], [8.94, 7.19, 11.96], [5.39, 10.1, 11.96], [6.56, 10.24, 15.0], [7.76, 7.29, 15.0], [5.37, 10.37, 17.93], [8.96, 7.4, 17.96], [7.78, 7.5, 20.88], [6.55, 10.46, 20.89], [-0.7, 6.8, 11.96]], "top_of_the_easiest_route_A": [[-1.78, 11.53, 1.15], [-3.0, 8.57, 1.15], [-0.6, 9.53, 1.99], [-4.18, 6.57, 1.99], [-0.6, 9.53, 21.92], [-4.18, 6.57, 21.92], [-3.0, 8.57, 22.76], [-1.78, 11.53, 22.76], [3.0, 5.61, 1.15], [1.78, 2.65, 1.15], [4.18, 3.61, 1.99], [0.6, 0.65, 1.99], [4.18, 3.61, 21.92], [0.6, 0.65, 21.92], [1.78, 2.65, 22.76], [3.0, 5.61, 22.76], [3.0, 11.53, 1.15], [1.78, 8.57, 1.15], [4.18, 9.53, 1.99], [0.6, 6.57, 1.99], [4.18, 9.53, 21.92], [0.6, 6.57, 21.92], [1.78, 8.57, 22.76], [3.0, 11.53, 22.76], [7.78, 11.53, 1.15], [6.56, 8.57, 1.15], [8.95, 9.53, 1.99], [5.38, 6.57, 1.99], [8.95, 9.53, 21.92], [5.38, 6.57, 21.92], [6.56, 8.57, 22.76], [7.78, 11.53, 22.76], [-4.14, 10.6, 0.0], [-0.64, 7.63, 0.0], [0.64, 4.67, 0.0], [4.14, 1.71, 0.0], [0.64, 10.6, 0.0], [4.14, 7.63, 0.0], [5.42, 10.6, 0.0], [8.92, 7.63, 0.0], [-4.18, 8.43, 3.96], [-0.59, 11.39, 3.96], [-1.78, 9.44, 5.0], [-2.99, 6.47, 5.0], [-1.79, 11.29, 6.88], [-2.98, 8.31, 6.9], [-4.18, 6.31, 7.91], [-0.6, 9.36, 7.97], [-4.19, 8.16, 9.54], [-0.61, 11.19, 9.93], [-1.79, 9.24, 10.8], [-3.2, 6.2, 10.77], [-3.2, 6.19, 13.14], [-1.78, 9.24, 13.12], [-4.19, 8.16, 14.38], [-0.61, 11.19, 13.98], [-0.6, 9.36, 15.94], [-4.18, 6.31, 16.0], [-2.99, 8.32, 17.01], [-1.79, 11.29, 17.02], [-2.99, 6.47, 18.91], [-1.78, 9.44, 18.91], [-0.59, 11.39, 19.95], [-4.18, 8.43, 19.95], [0.59, 2.5, 3.96], [4.19, 5.47, 3.96], [3.0, 3.52, 5.0], [1.79, 0.55, 5.0], [2.97, 5.39, 6.89], [1.8, 2.38, 6.9], [0.59, 0.44, 7.95], [4.13, 3.47, 7.91], [0.61, 2.28, 9.97], [4.29, 5.22, 9.93], [2.99, 3.27, 10.79], [1.73, 0.27, 10.78], [1.73, 0.27, 13.13], [2.99, 3.27, 13.12], [0.61, 2.28, 13.94], [4.28, 5.23, 13.98], [4.13, 3.47, 16.01], [0.59, 0.44, 15.96], [1.79, 2.38, 17.01], [2.97, 5.39, 17.02], [1.79, 0.55, 18.91], [3.0, 3.52, 18.91], [4.19, 5.47, 19.95], [0.59, 2.5, 19.95], [0.58, 8.43, 3.97], [4.19, 11.38, 3.96], [2.99, 9.44, 5.0], [1.77, 6.48, 5.0], [2.98, 11.27, 6.9], [1.78, 8.33, 6.91], [0.61, 6.38, 7.99], [4.19, 9.34, 7.96], [0.6, 8.21, 9.83], [4.17, 11.1, 9.87], [2.99, 9.17, 10.81], [2.08, 6.01, 10.8], [2.07, 6.02, 13.12], [2.99, 9.17, 13.1], [0.6, 8.21, 14.08], [4.17, 11.1, 14.04], [4.19, 9.34, 15.95], [0.61, 6.38, 15.92], [1.78, 8.33, 17.0], [2.98, 11.27, 17.01], [1.77, 6.48, 18.91], [2.99, 9.44, 18.91], [4.19, 11.39, 19.95], [0.58, 8.43, 19.94], [5.37, 8.43, 3.96], [8.97, 11.39, 3.97], [7.77, 9.43, 5.0], [6.56, 6.48, 5.0], [7.78, 11.26, 6.9], [6.56, 8.32, 6.91], [5.36, 6.39, 7.94], [8.96, 9.29, 7.92], [5.4, 8.19, 9.92], [8.98, 10.98, 9.76], [7.74, 9.12, 10.81], [6.48, 6.16, 10.8], [6.47, 6.15, 13.12], [7.74, 9.12, 13.1], [5.4, 8.19, 13.99], [8.98, 10.98, 14.15], [8.96, 9.28, 15.99], [5.36, 6.39, 15.97], [6.56, 8.32, 17.0], [7.78, 11.26, 17.01], [6.56, 6.48, 18.91], [7.77, 9.43, 18.91], [8.97, 11.39, 19.94], [5.37, 8.43, 19.95], [-1.78, 7.49, 3.02], [-3.0, 10.46, 3.02], [-0.6, 7.4, 5.98], [-4.17, 10.37, 5.95], [-3.0, 10.26, 8.87], [-1.77, 7.25, 8.91], [-4.49, 8.22, 11.96], [-3.0, 10.26, 15.04], [-1.77, 7.25, 14.99], [-4.17, 10.37, 17.96], [-0.6, 7.4, 17.93], [-1.78, 7.49, 20.89], [-3.0, 10.46, 20.89], [3.0, 1.57, 3.02], [1.78, 4.54, 3.02], [4.18, 1.46, 5.95], [0.6, 4.43, 5.95], [1.78, 4.31, 8.88], [3.0, 1.36, 8.9], [0.66, 4.14, 11.96], [1.78, 4.31, 15.03], [3.0, 1.36, 15.01], [0.6, 4.43, 17.96], [4.18, 1.46, 17.96], [3.0, 1.57, 20.89], [1.78, 4.53, 20.89], [3.0, 7.5, 3.02], [1.78, 10.46, 3.02], [4.17, 7.41, 5.95], [0.6, 10.36, 5.96], [1.78, 10.26, 8.91], [2.99, 7.3, 8.92], [4.18, 7.18, 11.96], [0.6, 10.09, 11.96], [1.78, 10.26, 15.0], [2.99, 7.3, 14.99], [0.6, 10.36, 17.95], [4.17, 7.41, 17.97], [3.0, 7.5, 20.89], [1.78, 10.46, 20.89], [7.78, 7.5, 3.02], [6.56, 10.46, 3.02], [8.96, 7.4, 5.96], [5.38, 10.35, 5.95], [6.58, 10.25, 8.91], [7.75, 7.28, 8.91], [8.92, 7.12, 11.96], [5.42, 10.04, 11.96], [6.58, 10.25, 15.0], [7.75, 7.28, 15.0], [5.38, 10.35, 17.96], [8.96, 7.4, 17.95], [7.78, 7.5, 20.89], [6.56, 10.46, 20.89], [-0.58, 6.78, 11.96]]}, "notes_on_the_results": {"doubts": ["For Sn in place of Ti, with one Ti vacancy, at the boundary: its route along [100] passes a form with an atom on another element's site, and such routes weren't sought systematically."]}, "run_times": ["search for forms and paths on the learned potential PET-MAD (191 atoms): 5,376 s on 16 vCPUs (AMD EPYC).", "force constants on the learned potential PET-MAD, from which DFT's optimiser starts, 9 runs (191 atoms): 53 to 316 s each on 8 vCPUs (AMD EPYC, Intel Xeon).", "r²SCAN relaxations of forms, paths and saddles in the DFT code, 9 runs (191 atoms): 12 to 133 s each on one H100.", "search for forms and paths on the learned potential PET-MAD, 11 runs (95 to 191 atoms): 2 to 3,088 s each on 8 vCPUs (AMD EPYC, Intel Xeon).", "r²SCAN single point, with a search for lower electronic states, in the DFT code, 11 runs (191 atoms): 32 to 43 s each on one H100.", "PBEsol stresses of the perfect crystal, for its lattice, in the DFT code (6 atoms): 76 s on 16 vCPUs (AMD EPYC).", "PBEsol single point, with a search for lower electronic states, in the DFT code, 3 runs (191 atoms): 22 to 26 s each on one H100.", "RPBE stresses of the perfect crystal, for its lattice, in the DFT code (6 atoms): 59 s on 16 vCPUs (AMD EPYC).", "RPBE single point, with a search for lower electronic states, in the DFT code, 3 runs (191 atoms): 22 to 29 s each on one H100.", "r²SCAN single point, with a search for lower electronic states, in the DFT code (192 atoms): 27 s on one H200.", "PBEsol single point, with a search for lower electronic states, in the DFT code (192 atoms): 19 s on one H200.", "RPBE single point, with a search for lower electronic states, in the DFT code (192 atoms): 24 s on one H200.", "r²SCAN relaxations of forms, paths and saddles in the DFT code, 4 runs (95 atoms): 137 to 1,109 s each on 8 vCPUs (AMD EPYC 9755).", "r²SCAN single point, with a search for lower electronic states, in the DFT code, 5 runs (95 to 96 atoms): 278 to 429 s each on 8 vCPUs (AMD EPYC, AMD EPYC 9755).", "PBEsol single point, with a search for lower electronic states, in the DFT code, 3 runs (95 to 96 atoms): 115 to 216 s each on 8 vCPUs (AMD EPYC, AMD EPYC 9755).", "RPBE single point, with a search for lower electronic states, in the DFT code, 3 runs (95 to 96 atoms): 99 to 182 s each on 8 vCPUs (AMD EPYC, AMD EPYC 9755)."]}